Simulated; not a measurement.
{"formula": "Ba3CaSn2", "space_group": "Ibam", "property": "Mössbauer parameters", "of": {"nucleus": "119Sn"}, "method": {"name": "r²SCAN", "program": "dft", "known_error": "In our tests its isomer shifts missed 27 measured ones by 0.12 mm/s on average, and its splittings were typically a quarter off, and too large for tin(II)."}, "notes": ["The parameters are for atoms at rest. Velocities are for the γ ray of 23.87 keV. The splitting has the sign of eQVzz, for the excited level's tabulated quadrupole moment Q of −132 mb (Stone, IAEA, INDC(NDS)-0833, 2021).", "The isomer shift is against CaSnO₃ or SnO₂, from the density at the nucleus by a straight line that is fitted to the measured shifts of 27 sites. How well it ranks similar crystals hasn't been tested.", "Spin–orbit coupling is left out, which can move the gradients at and beside Sn. In our tests it moved some heavy elements' by next to nothing, and Bi's in Bi₂Se₃ by over half."], "caution": "The crystal's structure or ground state is in some doubt; see the notes after the results.", "structure": {"cell": {"a": 7.947, "b": 17.17, "c": 7.553}, "sites": [["Ba", "4a", 0, 0, 0.25], ["Ba", "8j", 0.2141, 0.3167, 0], ["Ca", "4b", 0.5, 0, 0.25], ["Sn", "8j", 0.2264, 0.6164, 0]], "relaxed_in": "r²SCAN", "starting_structure": "a calculated one from the Alexandria database"}, "values": {"sites": {"Sn": {"isomer_shift_mm_per_s": 1.89, "quadrupole_splitting_mm_per_s": -0.37, "Vzz_1e21_V_per_m2": 4.44, "asymmetry": 0.14, "Vzz_axis": "at 35° to its shortest bond (to Ca)"}}}, "ground_state": {"method": "r²SCAN", "program": "dft", "energy_above_hull_meV_per_atom": 58, "magnetic_order": "none"}, "notes_on_the_results": {"notes": ["By Löwdin's projections, Sn's valence shell holds 1.41 s and 3.42 p electrons, of which the p orbital along the axis of Vzz holds 1.14 electrons, and the two across it 1.14 each on average. These counts move charge from anions to cations, so they compare only between sites with like neighbours, and to about 0.03 electron. In our tests an imbalance of under 0.2 electron followed the gradient poorly. In a few test crystals an s electron was worth about +3.6 mm/s of shift, and a p electron −0.4.", "The remaining notes are on the crystal's structure and ground state.", "In r²SCAN, a gap as narrow as this crystal's is often half the real one, or less."]}, "run_times": {"this_property": ["r²SCAN single point with electric field gradients (12 atoms, 75 k-points): 16 s on 4 vCPUs (AMD EPYC).", "r²SCAN single point (12 atoms, 75 k-points): 25 s on 4 vCPUs (AMD EPYC).", "Together these used 2.7 vCPU-minutes."]}}